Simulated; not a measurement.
{"formula": "K2LiSbO4", "space_group": "I-4", "property": "spin–orbit splittings at the band edges", "method": {"name": "r²SCAN with spin–orbit coupling", "program": "dft", "known_error": "In our tests on 11 semiconductors with no atom heavier than tellurium, r²SCAN's split-off energies were typically 5% under the measured ones (in Carrier and Wei, arXiv:cond-mat/0403409), while its gaps are usually too narrow, and its spin splittings have had only one test against measurement (Sakano et al., arXiv:1205.3005)."}, "notes": ["The bands, and so the gap, were made self-consistent with spin–orbit coupling, with no atom moved.", "Coordinates of k are in the reciprocal axes of the conventional cell.", "The remaining notes are on the crystal's structure and ground state.", "The gap in r²SCAN is typically 20 to 30% too narrow, by our tests."], "structure": {"cell": {"a": 5.862, "c": 7.554}, "sites": [["K", "2a", 0, 0, 0], ["K", "2c", 0, 0.5, 0.25], ["Li", "2b", 0, 0, 0.5], ["Sb", "2d", 0, 0.5, 0.75], ["O", "8g", 0.1419, 0.2695, 0.6149]], "relaxed_in": "r²SCAN", "starting_structure": "a calculated one from the Alexandria database"}, "values": {"r²SCAN_gap_without_the_coupling_eV": 3.6, "r²SCAN_gap_with_the_coupling_eV": 3.6, "valence_top_at": "near k = (0.15, 0.1, 0)", "conduction_bottom_at": "Γ", "valence_spin_splitting_meV": 7, "conduction_spin_splitting_meV": 0, "conduction_spin_splitting_coefficient_α_eV_Å": "under 0.05"}, "ground_state": {"method": "r²SCAN", "program": "dft", "energy_above_hull_meV_per_atom": 41, "magnetic_order": "none"}, "notes_on_the_results": {"notes": ["Without the coupling, neither edge is a threefold level that lies clear of the other bands, so no split-off energy is given.", "Spins at the valence edge: the band's two branches lie 6.9 meV apart. The edge lies 0.192 Å⁻¹ from Γ, where time reversal makes them meet, and 12 meV higher than the band there. That is more than the splitting, so the edge has been moved by something else, and no linear coefficient describes it. Close to Γ the band's branches part by 2αk, with α of 0.06 eV Å across [0 0 1] and next to nothing along it, which doesn't count as the edge's.", "Spins at the conduction edge: the band's two branches lie within 1 meV of each other. Near Γ they have no splitting that is linear in k, or one with a coefficient under 0.05 eV Å."]}, "run_times": {"this_property": ["r²SCAN+SOC single point with band energies (8 atoms, 4×4×4 k-mesh, with a search for the band edges over many further k-points): 11 s on 16 vCPUs (Intel Xeon)."]}}